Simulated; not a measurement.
{"formula": "Ba2GaSbO", "space_group": "P2_1/m", "property": "Seebeck coefficient against doping and temperature", "of": {"carriers": "electrons"}, "method": {"name": "Boltzmann equation at a constant relaxation time, on r²SCAN's bands with spin–orbit coupling and without rVV10", "program": "The DFT code and BoltzTraP2 26.3.1", "known_error": "In our tests on 18 doped crystals with gaps under 1 eV in r²SCAN, it missed 76 measured coefficients by 24 μV/K in the median, and nine in ten by under 100. Our checks add no k-points between the lines that a note describes, so a value can occasionally be off by several times what they show, above all where many bands cross near an edge, as in a supercell."}, "notes": ["The undoped values hang on the gap, and the coefficient above all on the assumption that electrons and holes have the same relaxation time. At 300 K they hold only for a perfect crystal, since a real one's defects can outnumber so few carriers.", "Each mass is that of one parabolic band with as many electrons and the same conductivity or Seebeck coefficient. Those are of the electrons alone, and count the undoped crystal's own among them.", "The values without an axis are for grains of all orientations side by side. In so low a symmetry the axes are the conductivity's principal ones, which are found anew at each doping and temperature.", "While one sign of carrier conducts, the coefficient depends on how the relaxation time changes with energy, and not on its length. The second set of values has scattering in proportion to the density of states, which in doped crystals missed measurements by more, nearly always falling short, and sometimes had the wrong sign.", "Doping only moves the Fermi level in the static crystal's bands, which is crude at 10²¹ per cm³. Phonon drag and polarons are left out, and whether the crystal can be so doped or so heated isn't calculated."], "caution": "Some of these results are doubtful; see the notes after them.", "values": {"net_doping_per_cm3": [1e+18, 1e+19, 1e+20, 1e+21], "seebeck_coefficient_microvolt_per_K": {"300 K": [-339, -160, -57, -52], "600 K": [-232, -249, -111, -82], "900 K": [-112, -202, -171, -105]}, "seebeck_coefficient_with_scattering_by_density_of_states_microvolt_per_K": {"300 K": [-283, -106, -15, 47], "600 K": [-297, -180, -41, 59], "900 K": [-210, -195, -75, 39]}, "seebeck_coefficient_by_axis_microvolt_per_K": {"best conducting": {"300 K": [-344, -165, -62, -48], "600 K": [-269, -259, -116, -78], "900 K": [-158, -230, -175, -102]}, "second": {"300 K": [-334, -154, -49, -50], "600 K": [-264, -239, -101, -79], "900 K": [-118, -208, -160, -101]}, "third": {"300 K": [null, null, -35, -87], "600 K": [null, null, null, -124], "900 K": [null, null, -176, -141]}}, "conductivity_over_relaxation_time_1e18_per_ohm_m_s": {"300 K": [0.12, null, 8.3, 38], "600 K": [0.22, 0.97, 7.5, 36], "900 K": [0.94, 1.2, 6.4, 33]}, "conductivity_over_relaxation_time_by_axis_1e18_per_ohm_m_s": {"best conducting": {"300 K": [0.2, 1.9, 16, 73], "600 K": [0.38, 1.8, 15, 70], "900 K": [1.6, 2.3, 12, 65]}, "second": {"300 K": [0.12, 1.1, 7.4, 31], "600 K": [0.2, 0.94, 6.6, 29], "900 K": [0.82, 1.1, 5.5, 26]}, "third": {"300 K": [null, null, 1.4, 11], "600 K": [null, null, 1.3, 9.6], "900 K": [0.35, 0.35, 1.2, 8.6]}}, "undoped_seebeck_coefficient_microvolt_per_K": {"300 K": null, "600 K": -129, "900 K": -97}, "undoped_seebeck_coefficient_with_scattering_by_density_of_states_microvolt_per_K": {"300 K": -583, "600 K": -305, "900 K": -210}, "undoped_seebeck_coefficient_by_axis_microvolt_per_K": {"best conducting": {"300 K": -275, "600 K": -182, "900 K": -145}, "second": {"300 K": -352, "600 K": -158, "900 K": -99}, "third": {"300 K": null, "600 K": null, "900 K": null}}, "undoped_conductivity_over_relaxation_time_1e18_per_ohm_m_s": {"300 K": 0.0021, "600 K": 0.17, "900 K": 0.91}, "undoped_conductivity_over_relaxation_time_by_axis_1e18_per_ohm_m_s": {"best conducting": {"300 K": 0.0036, "600 K": 0.3, "900 K": 1.6}, "second": {"300 K": 0.0019, "600 K": 0.16, "900 K": 0.8}, "third": {"300 K": 0.00097, "600 K": 0.071, "900 K": 0.35}}, "undoped_carriers_of_each_sign_per_cm3": {"300 K": 1.3e+16, "600 K": 1.2e+18, "900 K": 8.2e+18}, "fermi_level_above_the_conduction_band_bottom_eV": {"300 K": [-0.03, 0.04, 0.2, 0.48], "600 K": [-0.1, -0.01, 0.18, 0.45], "900 K": [-0.1, -0.06, 0.13, 0.42]}, "conductivity_mass_in_electron_masses": {"300 K": [0.24, null, 0.34, 0.74], "600 K": [0.29, 0.3, 0.37, 0.78], "900 K": [0.37, 0.37, 0.44, 0.85]}, "seebeck_mass_in_electron_masses": {"300 K": [0.3, 0.31, 0.41, 1.8], "600 K": [0.35, 0.36, 0.44, 1.4], "900 K": [0.44, 0.45, 0.54, 1.3]}, "highest_power_factor_over_relaxation_time_1e10_W_per_m_K2_s": {"300 K": null, "600 K": 24, "900 K": 37}, "doping_at_that_power_factor_per_cm3": {"300 K": null, "600 K": 1e+21, "900 K": 1e+21}, "seebeck_coefficient_at_that_power_factor_microvolt_per_K": {"300 K": null, "600 K": -82, "900 K": -105}, "with_a_coefficient_of_at_least_100_microvolt_per_K": {"highest_power_factor_over_relaxation_time_1e10_W_per_m_K2_s": {"300 K": null, "600 K": 9.2}, "doping_at_that_power_factor_per_cm3": {"300 K": null, "600 K": 1e+20}, "seebeck_coefficient_at_that_power_factor_microvolt_per_K": {"300 K": null, "600 K": -106}}, "gap_of_these_bands_eV": 0.36}, "structure": {"cell": {"a": 6.807, "b": 4.539, "c": 9.98, "beta": 104.46}, "sites": [["Ba", "2e", 0.1864, 0.25, 0.4088], ["Ba", "2e", 0.7045, 0.25, 0.9135], ["Ga", "2e", 0.649, 0.25, 0.3235], ["Sb", "2e", 0.1736, 0.25, 0.7881], ["O", "2e", 0.3729, 0.25, 0.2205]], "relaxed_in": "r²SCAN+rVV10", "starting_structure": "a calculated one from the Alexandria database"}, "ground_state": {"method": "r²SCAN+rVV10", "program": "dft", "energy_above_hull_meV_per_atom": 60, "magnetic_order": "none"}, "notes_on_the_results": {"notes": ["The undoped crystal's own electrons and holes change the coefficient by 10 μV/K or more up to 10¹⁸ per cm³ at 600 K and up to 10¹⁹ at 900 K, and the second set's often at heavier doping and lower temperature too. Those values hang on the gap, and on giving electrons and holes the same relaxation time. r²SCAN usually makes a gap too narrow. HSE06 gives these bands a gap of 0.51 eV.", "The bands have a gap of 0.36 eV, against a gap of 0.35 eV without spin–orbit coupling.", "Within 0.3 eV of their bottom, the conduction bands have minima at the zone-boundary point k = (0.5, 0, −0.5) (one valley). Here k is in the reciprocal axes of the conventional cell. Valleys with a barrier of under 15 meV between them count as one. Where two bands cross, the interpolation can make the crossing look like a valley.", "The sums count the calculated bands' states within 1.2 eV of the band edges, with BoltzTraP2's limit on the Fermi function's argument (fd._FD_XMAX) set to 60. For the second set, our script finds the mean squared velocity at each energy in bins of 0.005 meV, on up to eight randomly shifted k-meshes.", "BoltzTraP2 interpolated the bands from 3,042 k-points that symmetry leaves distinct, and misses further points near the edges by about 1 meV. The crystal's lattice planes lie up to 9.7 Å apart, so each k-point near a band edge was put on a line of 16 across the zone, at right angles to those planes. As a check, the sums were repeated with lines of half as many, and with a Fourier series that is smoother from one line to the next, each time with other random shifts. That changes the given tables of Seebeck coefficients and conductivities by 5% or less, with a coefficient's size taken as at least 86 μV/K and at most 500. Any that it changes by over 5%, or doesn't give, is null, as is an axis's coefficient wherever its conductivity is. So is any mass or power factor that rests on one, or itself changes by over 10%, or whose best doping isn't settled.", "The highest power factor is sought among the dopings of 10¹⁷ to 10²¹ per cm³ that give the coefficient the carriers' own sign, and leave the Fermi level within 0.5 eV of the gap. At 600 and 900 K it is still rising at one of those limits. At 600 K its coefficient is under 100 μV/K in size, so the carriers' own conduction of heat would leave a poor thermoelectric.", "The remaining notes are on the crystal's structure and ground state.", "In r²SCAN+rVV10, a gap as narrow as this crystal's is often half the real one, or less."]}, "run_times": {"this_property": ["r²SCAN single point, 2 runs (10 atoms): 8 s (36 k-points) and 15 s (120 k-points) on 4 vCPUs (AMD EPYC).", "r²SCAN single point with band energies (10 atoms, 80 k-points, bands at 142 k-points): 12 s on 16 vCPUs (AMD EPYC).", "r²SCAN single point with band energies, 2 runs (10 atoms, 80 k-points): 14 s (bands at 17 k-points) and 17 s (bands at 38 k-points) on 4 vCPUs (AMD EPYC).", "r²SCAN+SOC single point with band energies, 4 runs (10 atoms, 72 k-points): from 12 s (bands at 14 k-points) to 41 s (bands at 181 k-points) on 16 vCPUs (AMD EPYC), summing to 99 s.", "r²SCAN+SOC single point with band energies, 11 runs (10 atoms, 72 k-points): from 64 s to 14 min (both of those: bands at 243 k-points) on 16 vCPUs (Intel Xeon), summing to 36 min.", "BoltzTraP2, band interpolation and Boltzmann transport (10 atoms, 8 bands, 3,042 irreducible k-points): 2.0 min on 16 vCPUs (Intel Xeon).", "BoltzTraP2, band interpolation and Boltzmann transport, 2 runs (10 atoms, 8 bands): 42 s (1,526 irreducible k-points) and 70 s (3,042 irreducible k-points) on 4 vCPUs (AMD EPYC).", "BoltzTraP2, band interpolation and search for valleys (10 atoms, 8 bands, 374 irreducible k-points): 10 s on 4 vCPUs (AMD EPYC).", "Together these used 11 vCPU-hours."]}}